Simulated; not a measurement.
{"formula": "Ta4Ni4Ir5", "space_group": "I4/m", "property": "electric field gradients and quadrupole couplings", "method": {"name": "r²SCAN", "program": "our DFT code", "known_error": "These runs use our DFT code's usual PAW data, as the ground state did."}, "notes": ["The gradients are for atoms at rest. Vzz is the tensor's principal value of largest size. A coupling is the size of eQVzz/h, for the isotope's tabulated quadrupole moment Q (Stone, IAEA, INDC(NDS)-0833, 2021). A site's number counts its element's sites in the structure's order.", "Spin–orbit coupling is left out, which can move the gradients at and beside Ta and Ir. In our tests it moved some heavy elements' by next to nothing, and Bi's in Bi₂Se₃ by over half.", "The gradients are those of the magnetic state, whose order, uneven filling of the orbitals or slight distortion can give a site a gradient or an asymmetry that the structure's symmetry forbids. Where it makes a site's atoms differ, the largest is given. An NQR line leaves out the hyperfine field of that order, which would split it."], "caution": "Some of these results are doubtful; see the notes after them.", "values": {"sites": {"Ta": {"Vzz_1e21_V_per_m2": -14.3, "asymmetry": 0.59, "isotope": "181Ta", "quadrupole_coupling_size_MHz": 1100, "highest_NQR_line_MHz": 227}, "Ni": {"Vzz_1e21_V_per_m2": -2.09, "asymmetry": 0.03, "isotope": "61Ni", "quadrupole_coupling_size_MHz": 8.19, "highest_NQR_line_MHz": 4.1}, "Ir1": {"Vzz_1e21_V_per_m2": 2.56, "asymmetry": 0.0, "Vzz_axis": "along c", "isotope": "191Ir", "quadrupole_coupling_size_MHz": 50.6, "highest_NQR_line_MHz": 25.3}, "Ir2": {"Vzz_1e21_V_per_m2": -6.12, "asymmetry": 0.33, "Vzz_axis": "at right angles to c", "isotope": "191Ir", "quadrupole_coupling_size_MHz": 121, "highest_NQR_line_MHz": 61.5}}}, "structure": {"cell": {"a": 9.806, "c": 3.856}, "sites": [["Ta", "8h", 0.1297, 0.242, 0], ["Ni", "8h", 0.0791, 0.6064, 0], ["Ir", "2a", 0, 0, 0], ["Ir", "8h", 0.3033, 0.4454, 0]], "relaxed_in": "r²SCAN", "starting_structure": "a calculated one from the Alexandria database"}, "ground_state": {"method": "r²SCAN", "program": "our DFT code", "energy_above_hull_meV_per_atom": 76, "magnetic_order": "ferromagnetic"}, "notes_on_the_results": {"notes": ["By Löwdin's projections in our DFT code, Ir1's d orbitals hold 7.97 electrons, and dxy + dx²−y² − (dxz + dyz)/2 − dz² is +0.03, with z along the axis of Vzz; Ir2's d orbitals hold 7.94 electrons, and dxy + dx²−y² − (dxz + dyz)/2 − dz² is −0.01, with z along the axis of Vzz. These counts move charge from anions to cations, so they compare only between sites with like neighbours, and to about 0.03 electron. A positive imbalance makes Vzz more positive, but uneven p orbitals, which aren't counted, often outweigh it.", "The gradient at Ir1 and Ir2 is less sure than the known error says.", "The gradient at Ni is less sure than the known error says. In our repeats of gradients over 0.3 × 10²¹ V/m² that passed our other checks, our DFT code's and VASP's sizes differed by over a quarter at 17 of 48 sites of Ni, against 4% of the sites of most other elements.", "At Ta and Ni, a coarser mesh of k-points may change the gradient by up to a quarter, or by 0.04 × 10²¹ V/m² where it is small.", "The remaining notes are on the crystal's structure and ground state.", "DFT often gives a metal weak moments that the real one lacks, so this one's may not be real."]}, "run_times": {"this_property": ["Our DFT code, r²SCAN single point with electric field gradients (13 atoms, 1,029 k-points, spin-polarised): 2.5 min on 16 vCPUs (Intel Xeon).", "Our DFT code, r²SCAN single point with electric field gradients on a coarser k-mesh as a check (13 atoms, 648 k-points, spin-polarised): 1.7 min on 16 vCPUs (Intel Xeon).", "Our DFT code, r²SCAN single point (13 atoms, 648 k-points, spin-polarised): 83 s on 16 vCPUs (Intel Xeon).", "Together these used 88 vCPU-minutes."]}}